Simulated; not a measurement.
{"formula": "MnGa", "space_group": "P4/mmm", "property": "dilute substitutional solute", "of": {"solute": "Al"}, "method": {"name": "r²SCAN supercell, relaxed in a fixed cell and corrected for its strain", "program": "dft", "known_error": "In pure non-magnetic metals, plain r²SCAN missed 22 measured heats of solution by 0.13 eV on average and up to 0.5, 32 changes of volume by 0.6 Å³ and up to 3.8, with transition metals' the worst, and 18 bindings with a vacancy by 0.07 eV and up to 0.2, and all three heats at saturation were 0.3 to 0.7 eV too high; no compound was checked; no magnet was checked in this functional."}, "notes": ["One atom of Al took the place of one of Ga or Mn in an antiferromagnetic supercell of 64 atoms that repeats every 10.7 Å, and the atoms were relaxed in the fixed cell. Each of two unlike sites was calculated.", "The remaining notes are on the crystal's structure and ground state.", "r²SCAN can give a metal moments that are too large, or that the real one lacks, and can choose the wrong order.", "r²SCAN's large moments on Mn made several metals' volumes over 5% too large in our tests."], "caution": "The crystal's structure or ground state is in some doubt; see the notes after the results.", "structure": {"cell": {"a": 2.78, "c": 3.654}, "sites": [["Mn", "1a", 0, 0, 0], ["Ga", "1d", 0.5, 0.5, 0.5]], "relaxed_in": "r²SCAN", "starting_structure": "a calculated one from the Materials Project"}, "values": {"replaces": "Ga", "heat_of_solution_from_its_element_eV": -0.56, "chemical_potential_of_the_replaced_atom_for_that_heat_from_its_element_eV": -0.36, "heat_of_solution_at_saturation_eV": 0.0, "change_of_volume_Å3_per_solute_atom": -0.5}, "ground_state": {"method": "r²SCAN", "program": "dft", "energy_above_hull_meV_per_atom": 0, "magnetic_order": "antiferromagnetic"}, "notes_on_the_results": {"notes": ["Its heat of solution on Ga is −0.56 eV, counted from fcc Al (space group Fm-3m), so dissolving it gives off heat. That is for the growth of the host that favours the solute most, with a chemical potential, counted from the element at 0 K, of −0.36 eV for Ga, in equilibrium with solid Mn₃Ga from the Materials Project. The heat would be 0.02 eV on Mn, in the growth that favours each. So those differences needn't be site preferences. The Al prefers the site of Ga to that of Mn by 0.87 eV where the host is grown poorest in Ga, and the site of Ga to that of Mn by 0.29 eV where it is poorest in Mn. At saturation the heat on Ga is 0.00 eV, with chemical potentials, counted from the elements at 0 K, of −0.27 eV for Al and −0.08 eV for Ga, in equilibrium with solid Mn₂GaAl (structure by analogy). That heat depends on how stable solid Mn₂GaAl really is, for which only a predicted structure was used. With little or no cost even then, it may dissolve far beyond the dilute limit, or form a compound that isn't listed.", "With the Al on Ga, relaxing moves the nearest atoms: 8 Mn by 0.01 Å outwards; 4 Ga by 0.02 Å inwards. The Al stays on the site, and as nearest neighbours has 8 Mn at 2.69 Å and 4 Ga at 2.76 Å. By the cell's stress and the host's bulk modulus, each atom of Al would shrink the crystal by 0.5 Å³, or 4% of a mean atom's volume. The Al has next to no moment.", "On Mn the Al would change the volume by +1.5 Å³, and has 4 Mn at 2.70 Å and 8 Ga at 2.73 Å.", "No site between the atoms was calculated. Each cell was relaxed again after the Al had been pushed 0.3 Å off its place, so that no symmetry could hold it. That gained no more than 0.02 eV. A lower form may still have been missed. Zero-point motion and the entropy of vibrations are left out.", "The remaining notes are on the crystal's structure and ground state.", "Against the structure on which the magnetic orders were first compared, the lowest one's relaxation strains the crystal by up to 3.6%."]}, "run_times": {"this_property": ["Choice of a supercell: 3 s on 16 vCPUs (AMD EPYC).", "r²SCAN single point (4 atoms, 3,072 k-points, spin-polarised): 14 s on 4 vCPUs (AMD EPYC).", "r²SCAN single point, 2 runs (4 atoms, 3,072 k-points, spin-polarised): 15 to 16 s each on 4 vCPUs (AMD EPYC).", "r²SCAN single point, 2 runs (64 atoms, 192 k-points, spin-polarised): 1.8 to 3.4 min each on 16 vCPUs (AMD EPYC).", "r²SCAN relaxation in a fixed cell, 6 runs (64 atoms, 16 k-points, spin-polarised): from 28 s (4 steps) to 2.2 min (5 steps) on 16 vCPUs (AMD EPYC), summing to 6.7 min.", "Together these used 3.2 vCPU-hours.", "Its runs, timed or not, include those on the perfect crystal, but not any shared ones behind its elements' energies and its competing phases."]}}